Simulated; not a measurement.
{"formula": "Cs2CoPt2Se4", "space_group": "Fmmm", "property": "Bader charges", "method": {"name": "r²SCAN+rVV10, with Bader's analysis of the density", "program": "our DFT code", "known_error": "In our tests on over 100 crystals, our DFT code's and VASP's mean charges of an element differed by 0.01 e in the median, and by about 0.3 e at most, in perchlorates, where our DFT code's match a calculation with all the electrons."}, "notes": ["A Bader charge is not an oxidation state: in a salt it's usually smaller, and in an alloy it also counts how the atoms share the space.", "Our own script averages the atoms' charges, and gives any maximum of the density on a bond between two like atoms of a non-metal or metalloid to those atoms.", "The values leave out spin–orbit coupling.", "The remaining notes are on the crystal's structure and ground state.", "r²SCAN's large moments can open a gap in a chalcogenide or pnictide of Fe, Co or Ni that is really a metal, as FeSe is, though a real gap may also be over twice as wide.", "r²SCAN+rVV10 can choose the wrong magnetic order, or give one to a crystal that really has none."], "caution": "The crystal's structure or ground state is in some doubt; see the notes after the results.", "values": {"mean_charges_e": {"Cs": 0.79, "Co": 0.54, "Pt": -0.11, "Se": -0.48}, "mean_basin_volumes_Å3": {"Cs": 36.6, "Co": 14.3, "Pt": 23.1, "Se": 29.7}}, "structure": {"cell": {"a": 6.671, "b": 10.647, "c": 14.231}, "sites": [["Cs", "8i", 0, 0, 0.3467], ["Co", "4a", 0, 0, 0], ["Pt", "8e", 0.25, 0.25, 0], ["Se", "16m", 0, 0.1651, 0.111]], "relaxed_in": "r²SCAN+rVV10", "starting_structure": "a calculated one, made by putting other elements into a structure from the Materials Project or the Crystallography Open Database and relaxing it with the learned potential PET-OMat"}, "ground_state": {"method": "r²SCAN+rVV10", "program": "our DFT code", "energy_above_hull_meV_per_atom": 34, "magnetic_order": "antiferromagnetic"}, "notes_on_the_results": {"notes": ["The remaining notes are on the crystal's structure and ground state.", "In its magnetic order, a distortion strains the crystal by up to 2.4% and shifts atoms by up to 0.04 Å, which is averaged out in the structure that is given."]}, "run_times": {"this_property": ["Our DFT code, r²SCAN+rVV10 single point with Bader charges (18 atoms, 90 k-points, spin-polarised): 3.7 min on 16 vCPUs (Intel Xeon)."]}}